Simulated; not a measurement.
{"title": "Co-reactant's ligand exchange, on β-Si₃N₄(0001) with 6.0 NH₂ and 6.0 NH per nm²: first AlMe₂(OiPr) monomer binds at N–H and loses Me as CH₄; and in this step NH₃ replaces the grafted group's Me with NH₂, releasing CH₄, helped by one NH₃ from the gas, which passes the proton on", "sort": "co-reactant's ligand exchange", "process": "Steps of this sort occur in a co-reactant's half-cycle of atomic layer deposition. These molecules and this surface are one of many combinations that were calculated for comparison, and need not be a working process.", "equation": "N–AlMe(OiPr)* + NH₃ + NH₃ → N–Al(NH₂)(OiPr)* + CH₄ + NH₃", "notation": "A star marks what is bound to the surface. The atoms before a grafted atom count the surface's hydrogens that its ligands have taken, and it may be bonded to more. Me is methyl and OiPr is isopropoxo. Energies from the gas include the helping molecule's own adsorption.", "surface": "β-Si₃N₄(0001) with 6.0 NH₂ and 6.0 NH per nm², carrying the product of N–H* + AlMe₂(OiPr) → N–AlMe(OiPr)* + CH₄. Its Al atom is bonded to one N and two NH₂ of the face's own", "molecules": ["AlMe₂(OiPr), isopropoxodimethylaluminium (DMAI)", "NH₃, ammonia", "CH₄, methane"], "series": [{"series": "on several surfaces: first AlMe₂(OiPr) monomer binds at X–H and loses Me as CH₄; and in this step NH₃ replaces the grafted group's Me with NH₂, releasing CH₄, helped by one NH₃ from the gas, which passes the proton on", "what_changes": "the surface", "here": "β-Si₃N₄(0001) with 6.0 NH₂ and 6.0 NH per nm²"}, {"series": "on β-Si₃N₄(0001) with 6.0 NH₂ and 6.0 NH per nm²: first a precursor of Al binds at N–H and loses Me as CH₄; and in this step NH₃ replaces the grafted group's Me with NH₂, releasing CH₄, helped by one NH₃ from the gas, which passes the proton on", "what_changes": "the rest of the precursor", "here": "AlMe₂(OiPr) monomer"}, {"series": "on β-Si₃N₄(0001) with 6.0 NH₂ and 6.0 NH per nm²: first AlMe₂(OiPr) monomer binds at N–H and loses Me as CH₄; and in this step NH₃ replaces the grafted group's Me with NH₂, releasing CH₄, with or without a helper, whose own adsorption counts in energies from the gas", "what_changes": "the helping molecule", "here": "one NH₃ from the gas, which passes the proton on"}], "method": {"slab": "The slab was cut from the bulk crystal, with five atomic planes. Its lowest layers are held at the bulk's places, and their cut bonds are capped with H. Its top was annealed with the learned potential PET-MAD-S 1.6, and r²SCAN+rVV10 then chose among several forms. The cell has r²SCAN+rVV10's own lattice constants. The crystal's own narrow channels run straight through the slab, to its held back. For this record DFT relaxed all but the 60 held atoms of the slab's 174 (AlSi₄₅C₄H₅₄N₆₉O), in a periodic cell of 13.16 by 13.16 Å at 120° (1.50 nm²) that is 27.5 Å high. Any DFT that went into making the slab beforehand, as for its lattice constants, was done in our DFT code, another plane-wave PAW code.", "dft": "Plane-wave PAW DFT in VASP 6.6.1, with a cutoff of 500 eV, the Γ point alone, Gaussian smearing of 0.01 eV and a dipole correction. Each gas is one molecule in a box, at the same cutoff. The PAW datasets are VASP's Al, C_GW_new, H_GW, N_GW_new, O_GW_new and Si, whose projectors are applied in real space on slabs. Structures were converged on r²SCAN+rVV10's own forces, to 0.03 eV/Å unless a doubt says otherwise, by our optimiser, in which a learned potential only chooses the next point. Each energy is then a single point from a fresh start, with its total moment held at a whole number. Where a closed shell on a slab had orbitals that polarise easily, or a narrow gap, a start with opposed moments was tried too, and a triplet if that won, if the gap was narrow or, in r²SCAN+rVV10, if one atom had filled and empty levels close together. A molecule with a small gap was tried at other total moments. Other methods began from r²SCAN+rVV10's moments, and on a slab kept an open shell's total. The lowest state is given, and that search can miss a lower one. The values in HSE06-D3(BJ), rev-vdW-DF2 and RPBE are such single points on r²SCAN+rVV10's structures, and not those methods' own minima or saddles. RPBE has no dispersion term, so can put a state that dispersion binds, as it does a large adsorbed molecule, far too high. The values on a finer k-mesh are single points on the same structures. Short launches in RPBE start each run, seed its spins, and print the charges of r²SCAN+rVV10's orbitals, which they then hold still. Their energies and forces, of which VASP can warn, aren't used.", "search": "Paths were searched with the potential PET-MAD (PET-MAD-S 1.6, learned from r²SCAN without spin), with D3(BJ) added. From 1 choice of reacting atoms it relaxed 224 poses with the bonds half made, tried to climb from 36 of them to saddles, and drove the bonds from 52 other starts, and found 2 paths, repeats included. A second learned potential made 144 further searches for saddles and relaxed 200 poses of the adsorbed gas. 5 of the lowest paths were then tried in DFT. A path, or another reaction altogether, may exist.", "zero_point_terms": "They are harmonic, from the vibrations of 17 atoms at and around the reacting bonds, with all the others held. Each is for r²SCAN+rVV10's own states, and needn't suit a method whose value is between others. DFT's are from central differences of 0.03 Å, which soften the turning of an X–H, so that a free H₂'s or HF's reads up to about 200i cm⁻¹. "}, "known_errors": ["This sort of step missed our check against measurements. Against 4 measured apparent activation energies, of silanes with silica's OH and of water with Al–CH₃, with zero-point terms added, r²SCAN+rVV10 was off by 0.27 eV on average (31% of their mean size), and too low in 2. On the same structures the error was 0.26 eV (30%) in HSE06-D3(BJ), 0.28 eV (33%) in rev-vdW-DF2, 0.48 eV (56%) in RPBE. Of 5 differences over 0.3 eV between those cases, r²SCAN+rVV10 had the right sign in 3, and was off by 0.45 eV (55%) on average. One reference was measured in supercritical CO₂, and one is our slope through two measured rates. No barrier of a metal precursor, or on a nitride, was checked. As a rough test of energies, one molecule's ligand exchanges in r²SCAN+rVV10 released this share of a whole cycle's measured heat, which includes the film's condensation: 72% for Al₂O₃. These checks, and any counts of repeated searches, are from calculations in our DFT code, another code. On our DFT code's structures for 81 cases, VASP's barriers and energies differed from that code's by a mean 0.016 eV in r²SCAN+rVV10 (1.4% of their mean size), by 0.009 eV or less in HSE06-D3(BJ) and RPBE (under 1%), and by 0.031 eV in rev-vdW-DF2 (3%). In the 38 quickest of 64 cases that were repeated whole, r²SCAN+rVV10's values differed by a median 0.013 eV (1%). But three of those searches ended with another path or site, and had values up to fourfold, or 1.5 eV, apart.", "In 97 random steps of this kind, searched with one potential, a second search with twice the tries found a path more than 0.1 eV lower, or one with no barrier, in 16, where barriers averaged 0.9 eV. Three slower ones hadn't ended, and neither search can find a mechanism that wasn't among its routes.", "In our DFT code, a finer k-mesh moved barriers and reaction energies by under 0.01 eV on average (under 1%), and by 0.17 eV at most.", "Energies are electronic ones, extrapolated to no smearing, with no zero-point, thermal or entropy terms and no spin–orbit coupling. They hold for this slab and coverage, and the slab's size wasn't varied for this case."], "reacting_bonds": {"where_the_product's_search_began": "at the grafted Al, with NH₃ passing the proton on", "bonds_to_form": ["H176–N179", "H180–C160", "Al159–N175"], "bonds_to_break": ["N179–H180", "N175–H176", "Al159–C160"]}, "outcome": "No path for this step was found, so the barrier is unknown. One search ended thus: “The search hadn't ended after 454 DFT calculations.” The product is the lowest that a separate search with the potential found, relaxed by DFT.", "values": [{"quantity": "barrier", "definition": "No path was found.", "eV": null}, {"quantity": "adsorption energy", "definition": "The energy of the adsorbed complex less that of the reactants apart. It's negative where the gas binds, before it reacts. Only places near the reacting sites were searched.", "eV": {"r²SCAN+rVV10": -0.78, "HSE06-D3(BJ)": -0.77, "rev-vdW-DF2": -0.73, "RPBE": -0.13, "r²SCAN+rVV10 on a finer k-mesh": -0.79}, "agreement": "The slab's 3 methods with dispersion agree on the sign, and span 0.05 eV, or 6% of r²SCAN+rVV10's value. RPBE, without dispersion, has the same sign as r²SCAN+rVV10.", "zero_point_term_to_add_eV": {"r²SCAN+rVV10": 0.13}}, {"quantity": "reaction energy", "definition": "The energy of the products apart less that of the reactants apart. It's negative where the step releases energy.", "eV": {"r²SCAN+rVV10": -0.91, "HSE06-D3(BJ)": -0.83, "rev-vdW-DF2": -0.85, "RPBE": -0.84, "r²SCAN+rVV10 on a finer k-mesh": -0.91}, "agreement": "The slab's 3 methods with dispersion agree on the sign, and span 0.08 eV, or 9% of r²SCAN+rVV10's value. RPBE, without dispersion, has the same sign as r²SCAN+rVV10.", "zero_point_term_to_add_eV": {"r²SCAN+rVV10": 0.01}}], "notes": ["HSE06-D3(BJ)'s exact exchange is on VASP's coarser grid (PRECFOCK = Fast). "], "states": {"about": "All of these are r²SCAN+rVV10's, unless a key names another method. An atom's number is its place in the cell, and a bonded neighbour is any atom within about 1.3 times the sum of the covalent radii, which at a saddle can be a mere contact. Energies count from the surface before the step, with any arriving gas far away. Stiff vibrations are the harmonic ones above 1300 cm⁻¹, of the atoms around the reacting bonds alone. A slab's gap and edges are those of the whole thin slab at its k-points, surface states and underside included, so they aren't the material's own. Where a molecule has no bound empty level, its LUMO is a state of its box. The dipole is the whole cell's, and is positive where its positive end is on top. Bader's charges are from VASP's smooth valence density, in basins that critic2 found, and in tests lay up to 0.23 e from those of our DFT code (about 6% of Si's, and 10% of H's). ", "in_order": [{"state": "the surface before the step", "is": "a minimum", "lengths_Å": {"Al159–C160": 2.0}, "stiff_vibrations_per_cm": [1455, 1466, 2978, 3039, 3056], "bonded_neighbours_Å": {"Al159": "O167 1.80, N101 1.88, N152 2.19, N133 2.26, C160 2.00", "C160": "H163 1.10, H161 1.10, H162 1.10, Al159 2.00"}, "bader_charges_e": {"Al159": 2.42, "C160": -0.61}, "gap_eV": {"r²SCAN+rVV10": 3.82, "HSE06-D3(BJ)": 4.31}, "band_edges_from_the_vacuum_eV": {"r²SCAN+rVV10": {"highest_filled": -4.58, "lowest_empty": -0.76}, "HSE06-D3(BJ)": {"highest_filled": -5.17, "lowest_empty": -0.87}}, "dipole_e_Å": 0.48}, {"state": "the first arriving gas", "is": "a molecule of NH₃", "lengths_Å": {"N175–H176": 1.01}, "stiff_vibrations_per_cm": [1663, 1665, 3449, 3570, 3574], "bonded_neighbours_Å": {"N175": "H177 1.01, H176 1.01, H178 1.01", "H176": "N175 1.01"}, "bader_charges_e": {"N175": -1.23, "H176": 0.41}, "homo_lumo_gap_eV": {"r²SCAN+rVV10": 6.21, "HSE06-D3(BJ)": 6.75}}, {"state": "the second arriving gas", "is": "a molecule of NH₃", "lengths_Å": {"N179–H180": 1.01}, "stiff_vibrations_per_cm": [1663, 1665, 3449, 3570, 3574], "bonded_neighbours_Å": {"N179": "H181 1.01, H180 1.01, H182 1.01", "H180": "N179 1.01"}, "bader_charges_e": {"N179": -1.23, "H180": 0.41}, "homo_lumo_gap_eV": {"r²SCAN+rVV10": 6.21, "HSE06-D3(BJ)": 6.75}}, {"state": "the adsorbed complex", "is": "a minimum off the path, the lowest that was found with the gas whole, which may lie at another site", "energy_eV": -0.78, "lengths_Å": {"H176–N179": 2.28, "N179–H180": 1.02, "N175–H176": 1.02, "N175–H136": 2.01, "N179–H154": 2.35}, "bonded_neighbours_Å": {"H136": "N133 1.04", "H154": "N151 1.02", "N175": "H178 1.01, H177 1.02, H176 1.02", "H176": "N175 1.02", "N179": "H182 1.02, H180 1.02, H181 1.02", "H180": "N179 1.02"}, "bader_charges_e": {"H136": 0.49, "H154": 0.44, "N175": -1.3, "H176": 0.46, "N179": -1.27, "H180": 0.43, "sum over the atoms from the gas": 0.03}, "gap_eV": {"r²SCAN+rVV10": 3.6, "HSE06-D3(BJ)": 4.05}, "dipole_e_Å": 0.71}, {"state": "the surface after the step", "is": "a minimum", "lengths_Å": {"Al159–N175": 1.85}, "stiff_vibrations_per_cm": [1564, 3511, 3586], "bonded_neighbours_Å": {"Al159": "O167 1.79, N175 1.85, N101 1.87, N152 2.20, N133 2.22", "N175": "H177 1.01, H178 1.01, Al159 1.85"}, "bader_charges_e": {"Al159": 2.45, "N175": -1.6}, "gap_eV": {"r²SCAN+rVV10": 3.78, "HSE06-D3(BJ)": 4.26}, "band_edges_from_the_vacuum_eV": {"r²SCAN+rVV10": {"highest_filled": -4.49, "lowest_empty": -0.71}, "HSE06-D3(BJ)": {"highest_filled": -5.09, "lowest_empty": -0.83}}, "dipole_e_Å": 0.55}, {"state": "the first leaving gas", "is": "a molecule of CH₄", "lengths_Å": {"H180–C160": 1.09}, "bonded_neighbours_Å": {"C160": "H163 1.09, H162 1.09, H180 1.09, H161 1.09", "H180": "C160 1.09"}, "bader_charges_e": {"C160": 0.05, "H180": -0.05}, "homo_lumo_gap_eV": {"r²SCAN+rVV10": 9.67, "HSE06-D3(BJ)": 10.15}}, {"state": "the second leaving gas", "is": "a molecule of NH₃", "lengths_Å": {"H176–N179": 1.01}, "stiff_vibrations_per_cm": [1663, 1665, 3451, 3572, 3576], "bonded_neighbours_Å": {"H176": "N179 1.01", "N179": "H182 1.01, H176 1.01, H181 1.01"}, "bader_charges_e": {"H176": 0.41, "N179": -1.24}, "homo_lumo_gap_eV": {"r²SCAN+rVV10": 6.21, "HSE06-D3(BJ)": 6.75}}]}, "structures": {"about": "Positions in Å of the reacting groups and the atoms that hold them, with the vacuum along +z. The slab is periodic in its plane, so two bonded atoms may be printed a cell apart. The minima and saddles are r²SCAN+rVV10's.", "the surface before the step": "N101 4.55 10.04 12.99; N133 2.23 9.08 14.44; N152 6.65 8.98 14.44; Al159 4.48 9.12 14.62; C160 4.67 10.22 16.28; H161 5.11 9.62 17.09; H162 3.75 10.64 16.71; H163 5.35 11.07 16.15; O167 4.33 7.39 15.14", "the surface after the step": "N101 4.56 10.05 12.99; N133 2.24 9.07 14.43; N152 6.64 8.96 14.43; Al159 4.45 9.10 14.60; O167 4.32 7.40 15.17; N175 4.50 10.20 16.09; H177 5.08 11.03 16.08; H178 4.60 9.79 17.01"}, "run_times": ["search for the lowest product with the learned potential PET-MAD and D3(BJ), 2 runs (179 to 182 atoms): 761 to 1,093 s each on 16 vCPUs (AMD EPYC, Intel Xeon).", "first guesses at the step's saddles with the learned potential PET-MAD and D3(BJ), 2 runs (179 to 182 atoms): 820 to 849 s each on 16 vCPUs (AMD EPYC).", "relaxations with a learned potential, and not DFT, 3 runs (173 to 182 atoms): 36 to 59 s each on one shared H100.", "checks of the proposed structures with the learned potential PET-MAD and D3(BJ), 3 runs (179 to 182 atoms): 66 to 388 s each on 8 vCPUs (AMD EPYC).", "r²SCAN+rVV10 relaxation in VASP, with the learned potential PET-MAD choosing the steps (159 atoms): 1,488 s on 16 vCPUs (AMD EPYC).", "r²SCAN+rVV10 single point in VASP, after a rough start in RPBE, 17 runs (159 to 182 atoms): 271 to 1,487 s each on 32 vCPUs (AMD EPYC, Intel Xeon).", "r²SCAN+rVV10 relaxation of a molecule in VASP, with the learned potential PET-MAD choosing the steps, 5 runs (4 to 20 atoms): 89 to 2,907 s each on 8 vCPUs (AMD EPYC).", "r²SCAN+rVV10 single point of a molecule in VASP, after a rough start in RPBE, 8 runs (4 to 20 atoms): 40 to 180 s each on 8 vCPUs (AMD EPYC).", "r²SCAN+rVV10 relaxation in VASP, with the learned potential PET-MAD choosing the steps, 13 runs (173 to 182 atoms): 335 to 1,986 s each on 32 vCPUs (AMD EPYC, Intel Xeon).", "search for the step's paths with the learned potential PET-MAD and D3(BJ) (182 atoms): 29,712 s on 16 vCPUs (AMD EPYC).", "searches for saddles and their ends with a learned potential, and not DFT, 3 runs (182 atoms): 48 to 1,047 s each on one shared H100.", "turning groups about their bonds, with no energies: 4 s on 4 vCPUs (AMD EPYC).", "r²SCAN+rVV10 search for saddles and their ends in VASP, with the learned potential PET-MAD choosing the steps (182 atoms): 86,589 s on 32 vCPUs (AMD EPYC).", "rev-vdW-DF2 single point of a molecule in VASP, after a rough start in RPBE, 3 runs (4 to 5 atoms): 33 to 36 s each on 8 vCPUs (AMD EPYC, Intel Xeon).", "RPBE single point of a molecule in VASP, after a rough start in RPBE, 3 runs (4 to 5 atoms): 15 to 22 s each on 8 vCPUs (AMD EPYC, Intel Xeon).", "HSE06-D3(BJ) single point of a molecule in VASP, after a rough start in RPBE, 3 runs (4 to 5 atoms): 26 to 29 s each on 8 vCPUs (AMD EPYC, Intel Xeon).", "rev-vdW-DF2 single point in VASP, after a rough start in RPBE, 3 runs (173 to 182 atoms): 238 to 296 s each on 16 vCPUs (AMD EPYC).", "RPBE single point in VASP, after a rough start in RPBE, 3 runs (173 to 182 atoms): 215 to 283 s each on 16 vCPUs (AMD EPYC, Intel Xeon).", "HSE06-D3(BJ) single point in VASP, after a rough start in RPBE, 3 runs (173 to 182 atoms): 626 to 716 s each on 32 vCPUs (AMD EPYC, Intel Xeon).", "r²SCAN+rVV10 force constants by finite differences in VASP, 3 runs (173 to 182 atoms): 4,710 to 20,139 s each on 32 vCPUs (AMD EPYC).", "r²SCAN+rVV10 force constants by finite differences in VASP, 3 runs (4 to 5 atoms): 496 to 693 s each on 8 vCPUs (AMD EPYC, Intel Xeon)."]}